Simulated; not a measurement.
{"formula": "Cu6Zn3Sn3Se4S8", "space_group": "Cm", "property": "point defect", "of": {"defect": "Li on Zn's site", "site": ["Zn", "2a", 0.8412, 0, 0.1723]}, "method": {"name": "HSE06 supercell at one k-point, with the atoms held where r²SCAN left them after a search in PBEsol, and corrected for its size", "program": "VASP 6.6.1, with our DFT code for the band gap and the permittivities, and pydefect 0.10.1 for the correction"}, "notes": ["Only the nearest neighbours are listed, so longer bonds may be left out.", "A shallow level's depth isn't the hybrid's own, since the model takes its mass and permittivity from the study in r²SCAN.", "The remaining notes are on the crystal's structure and ground state.", "r²SCAN puts Cu's and Ag's filled d levels too high, so such a compound's gap is typically 0.6 to 1.1 eV too narrow, and can close."], "caution": "Some of these results are doubtful; see the notes after them.", "values": {"host_band_gap_eV": 0.93, "stable_charges": [0, -1], "transition_levels": [{"charges": "0/-1", "above_valence_band_eV": 0.05, "below_conduction_band_eV": 0.88, "kind": "shallow acceptor"}]}, "structure": {"cell": {"a": 7.799, "b": 7.742, "c": 17.033, "beta": 103.3}, "sites": [["Cu", "4b", 0, 0.2345, 0], ["Cu", "4b", 0.1628, 0.2498, 0.3289], ["Cu", "4b", 0.3354, 0.2361, 0.6698], ["Zn", "2a", 0.1785, 0, 0.8422], ["Zn", "2a", 0.507, 0, 0.5133], ["Zn", "2a", 0.8412, 0, 0.1723], ["Sn", "2a", 0.0023, 0, 0.5086], ["Sn", "2a", 0.3323, 0, 0.1702], ["Sn", "2a", 0.6662, 0, 0.8401], ["Se", "2a", 0.2189, 0, 0.4168], ["Se", "2a", 0.5495, 0, 0.0791], ["Se", "2a", 0.695, 0, 0.4161], ["Se", "2a", 0.8852, 0, 0.7499], ["S", "2a", 0.0335, 0, 0.084], ["S", "2a", 0.3686, 0, 0.7529], ["S", "4b", 0.0493, 0.2551, 0.5973], ["S", "4b", 0.2141, 0.2437, 0.9275], ["S", "4b", 0.3772, 0.2565, 0.2578]], "relaxed_in": "r²SCAN", "starting_structure": "a calculated one from the Materials Project"}, "ground_state": {"method": "r²SCAN", "program": "our DFT code", "energy_above_hull_meV_per_atom": 18, "magnetic_order": "none"}, "notes_on_the_results": {"notes": ["Charges from +1 to −1 were calculated, in a supercell of 96 atoms whose images lie 11.0 Å apart. There, at one mean-value k-point, away from Γ, VASP relaxed ten defect structures with PBEsol, and then, with r²SCAN, the best at each charge that the defect held. A relaxation stops, often at its first step in the second functional, once it is predicted to gain under 4 meV more in the first or 8 meV in the second, and that gain is counted. One that runs out of steps may have up to 50 meV left. The size correction (after Kumagai and Oba) uses a static permittivity of 10.9 to 12.0 by axis, from our DFT code's perturbation theory with r²SCAN. That functional gives this crystal a direct gap of only 0.19 eV, so the permittivity is a rough one, from a coarse k-mesh that avoids the points of high symmetry. Of three sites it is on the one that is lowest at a charge of −1, by 0.03 and 0.05 eV in PBEsol. Its other charges were started only there, and on another site its levels may differ.", "VASP then ran HSE06 on two of the defect's structures and on the perfect cell, with the atoms held. Those are the states that were stable in r²SCAN or might become so, and the hybrid hasn't tested any other charge. The valence-band top is the perfect cell's highest level, moved by r²SCAN's step from its k-point to the true top, and the gap of 0.9 eV is HSE06's by our DFT code. These values leave out spin–orbit coupling, which hardly changes the ground state's gap.", "As the Fermi level rises through the gap, the defect's charge goes from 0 to −1. (0/−1) is shallow: no deeper state of its hole was found, and a hydrogen-like model with a calculated band mass of 0.48 free-electron masses binds it by roughly 0.05 eV. No positive state was found to be stable in the gap.", "Counting from the valence-band top, the study from r²SCAN's energies, in the same gap, has (0/−1) shallow, about 0.05 eV from the valence-band top by a hydrogen-like model.", "At a charge of −1, it has 3 S at 2.41 Å and 1 Se at 2.52 Å, where Zn had 3 S at 2.36 Å and 1 Se at 2.46 Å.", "In HSE06 some of the charge is in a band at a charge of 0, so that state is left out.", "These further numbers aren't settled. A state at a charge of 0 isn't counted, since some of the charge is in a band. If it is counted, then by HSE06's own states, at 0 and −1, (0/−1) lies 0.11 eV above the valence-band top. The energy of so spread a hole depends on the cell. At its one k-point, the perfect crystal's highest filled level lies 0.11 eV below the valence-band top, and the hole gains up to 0.07 eV by exchange with itself.", "The remaining notes are on the crystal's structure and ground state.", "The ground state's band edges weren't searched for again with spin–orbit coupling, so its gap with that may be too wide."], "on_the_method": {"known_error": "Only two deep acceptors' levels were checked, which were 0.06 and 0.13 eV deeper than measured."}}, "run_times": {"this_property": ["Our DFT code, r²SCAN single point (24 atoms, 24 k-points): 33 s on 4 vCPUs (AMD EPYC).", "Our DFT code, HSE06 single point with band energies, 2 runs (24 atoms, 48 k-points): 6.8 min (bands at 1 k-point) and 8.6 min (bands at 5 k-points) on 32 vCPUs (AMD EPYC).", "Our DFT code, HSE06 single point (24 atoms, 48 k-points): 6.0 min on 32 vCPUs (AMD EPYC).", "Our DFT code, r²SCAN single point with band energies (24 atoms, 48 k-points, bands at 4 k-points): 16 s on 16 vCPUs (AMD EPYC).", "Our DFT code, r²SCAN DFPT permittivity and Born charges with their ground state (24 atoms, 18 k-points): 13 min on 16 vCPUs (AMD EPYC).", "Our DFT code, r²SCAN DFPT Γ-point phonons with their ground state (24 atoms, 18 k-points): 2.9 h on 16 vCPUs (AMD EPYC).", "pydefect, finite-size charge corrections, 10 runs: 2 to 3 s each on 4 vCPUs, summing to 28 s.", "Its runs, timed or not, include those on the perfect crystal, and the semilocal search for the defect's structures."]}}